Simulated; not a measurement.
{"formula": "PbPtNpO6", "space_group": "P-31c", "property": "band gap", "method": {"name": "HSE06, without phonons or spin–orbit coupling", "program": "dft", "known_error": "We have no test on such magnets, and in our tests on four magnetic dioxides of actinides HSE06 missed the measured gap by 0.3 eV on average."}, "notes": ["HSE06's band edges were sought on its k-mesh, at points where the ground state's bands lie at or near their edges, and where its own levels pointed to a narrower gap. So a place that symmetry doesn't fix is usually taken from those bands, and is only rough.", "Spin–orbit coupling, which is left out, splits a partly filled f shell, and may change this gap markedly.", "Coordinates of k are in the reciprocal axes of the conventional cell.", "The remaining notes are on the crystal's structure and ground state.", "A partly filled 5f shell has several states in r²SCAN, and a calculation can end in one that is up to 0.1 eV per atom above the lowest, with another gap and another ranking of the magnetic orders.", "The ground state's moments on neptunium are the spins alone, without the orbital moments that spin–orbit coupling brings. The real moments on neptunium, and their order, may be quite different, or they may vanish.", "r²SCAN puts the filled 5f levels of neptunium too high and the empty ones too low, so the real gap may be much wider than r²SCAN's, as it was by 1.5 to 2 eV in our tests of three dioxides.", "r²SCAN can choose the wrong magnetic order, or give one to a crystal that really has none."], "caution": "The crystal's structure or ground state is in some doubt; see the notes after the results.", "structure": {"cell": {"a": 5.329, "c": 11.079}, "sites": [["Pb", "2b", 0, 0, 0], ["Pt", "2c", "1/3", "2/3", 0.25], ["Np", "2d", "2/3", "1/3", 0.25], ["O", "12i", 0.0087, 0.3637, 0.1479]], "relaxed_in": "r²SCAN", "starting_structure": "a calculated one from the Alexandria database"}, "values": {"band_gap_eV": 2.7, "gap_type": "indirect", "valence_top_at": "near k = (0.66, −0.31, 0.47)", "conduction_bottom_at": "Γ", "least_direct_gap_eV": 2.84, "least_direct_gap_at": "M", "band_gap_with_spin_orbit_eV": null}, "ground_state": {"method": "r²SCAN", "program": "dft", "energy_above_hull_meV_per_atom": 54, "band_gap_eV": 1.72, "band_gap_with_spin_orbit_eV": 1.57, "magnetic_order": "antiferromagnetic", "kind_of_order_is_decided_in_this_method": false}, "notes_on_the_results": {"notes": ["HSE06 with spin–orbit coupling isn't set up here for magnets. The change that the coupling makes in r²SCAN would leave a gap of 2.55 eV, but what it does to this partly filled shell there needn't hold in HSE06.", "The remaining notes are on the crystal's structure and ground state.", "The magnetic order is undecided, since the lowest states are too close to rank with confidence.", "The gap depends on the order: in r²SCAN and on the same k-points, another state, with a net moment of 1.0 μB per formula unit, has a gap that is 0.08 eV narrower."]}, "run_times": {"this_property": ["HSE06 single point with band energies, 2 runs (18 atoms, 32 k-points, bands at 1 k-point, spin-polarised): 1.7 to 2.8 min each on 16 vCPUs (Intel Xeon).", "PBEsol+U single point, 2 runs (18 atoms, 12 k-points, spin-polarised): 22 to 23 s each on 4 vCPUs (Intel Xeon).", "PBEsol+U search for the lowest filling of the orbitals (18 atoms, 12 k-points, spin-polarised, light settings): 58 s on 4 vCPUs (Intel Xeon).", "Together these used 79 vCPU-minutes."]}}